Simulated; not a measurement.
{"formula": "SiC", "space_group": "P6_3mc", "property": "point defect", "of": {"defect": "N on C's site", "site": ["C", "2b", "1/3", "2/3", 0.844]}, "method": {"name": "HSE06 supercell at one k-point, with the atoms relaxed from where r²SCAN left them after a search in PBEsol, and corrected for its size, with r²SCAN's changes of energy in a larger supercell of 304 atoms", "program": "VASP 6.6.1, with our DFT code for the band gap and the permittivities, and pydefect 0.10.1 for the correction", "known_error": "Twenty donors' levels were 0.13 eV from measured ones on average, but the eight deeper than 0.1 eV were 0.3 off and the worst 1.2; those tests had no larger supercell and no relaxation in the hybrid."}, "notes": ["Only the nearest neighbours are listed, so longer bonds may be left out. An element's sites are numbered in the order in which the structure lists them.", "The remaining notes are on the crystal's structure and ground state.", "The gap in r²SCAN is typically 20 to 30% too narrow, by our tests."], "caution": "Some of these results are doubtful; see the notes after them.", "structure": {"cell": {"a": 3.079, "c": 20.137}, "sites": [["Si", "2a", 0, 0, 0], ["Si", "2b", "1/3", "2/3", 0.1249], ["Si", "2b", "1/3", "2/3", 0.3751], ["Si", "2b", "1/3", "2/3", 0.75], ["C", "2a", 0, 0, 0.0938], ["C", "2b", "1/3", "2/3", 0.2186], ["C", "2b", "1/3", "2/3", 0.4688], ["C", "2b", "1/3", "2/3", 0.844]], "relaxed_in": "r²SCAN", "starting_structure": "a measured one from the Crystallography Open Database"}, "values": {"host_band_gap_eV": 2.66, "stable_charges": [1, 0], "further_charges_may_be_stable": true, "transition_levels": [{"charges": "+1/0", "above_valence_band_eV": 2.6, "below_conduction_band_eV": 0.05, "kind": "shallow donor"}]}, "measured": ["Measured on SiC (6H, P63mc): defect level below the conduction band 0.1376 eV (for N, donor, k1 site).", "Measured on SiC (6H, P63mc): defect level below the conduction band 0.142 eV (for N, donor, cubic site c2).", "Measured on SiC (6H, P63mc): defect level below the conduction band 85 meV (for N, donor, approximate).", "Measured on SiC (6H, P63mc): defect level below the conduction band 80 meV, or 0.08 eV (for N, donor, hexagonal site).", "Measured on SiC (6H, P63mc): defect level below the conduction band 125 meV (for N, donor, cubic-like site, Hall effect).", "Measured on SiC (6H, P63mc): defect level below the conduction band 0.081 eV (for N, donor)."], "ground_state": {"method": "r²SCAN", "program": "our DFT code", "energy_above_hull_meV_per_atom": 0, "magnetic_order": "none"}, "notes_on_the_results": {"notes": ["Charges from +1 to −1 were calculated, in a supercell of 144 atoms whose images lie 9.2 Å apart. There, at one mean-value k-point, away from Γ, VASP relaxed 27 defect structures with PBEsol, and then, with r²SCAN, the best at each charge that the defect held. A relaxation stops, often at its first step in the second functional, once it is predicted to gain under 4 meV more in the first or 8 meV in the second, and that gain is counted. One that runs out of steps may have up to 50 meV left. The size correction (after Kumagai and Oba) uses a static permittivity of 9.8 to 10.1 by axis. Each of three sites of C had its own search through the charges. The numbers here are for the site C4, on which the defect costs least in r²SCAN, to within 0.05 eV, at a charge of +1. Of the four sites that C has, only three were calculated.", "VASP then relaxed the perfect cell and two of the defect's structures in HSE06, on the same lattice. The perfect cell's atoms hardly moved. The valence-band top is the perfect cell's highest level, moved by r²SCAN's step from its k-point to the true top, and the gap of 2.7 eV is HSE06's by our DFT code.", "With r²SCAN, VASP also relaxed the states that are stable or nearly so in a larger supercell, of 304 atoms whose images lie 13.4 Å apart, and corrected them likewise. That changed their energies by −0.01 eV at +1. HSE06 wasn't run in that cell, and its energies at those charges are given the same changes.", "As the Fermi level rises through the gap, the defect's charge goes from +1 to 0. (+1/0) is shallow: no deeper state of its electron was found, and a hydrogen-like model with a calculated band mass of 0.38 free-electron masses binds it by roughly 0.053 eV. No negative state was found to be stable in the gap.", "Counting from the valence-band top, the study from r²SCAN's energies, in the same gap, has (+1/0) shallow, about 0.053 eV from the conduction-band bottom by a hydrogen-like model.", "At a charge of +1, it has 4 Si at 1.91 Å, where C had 4 Si at 1.89 Å.", "In HSE06 some of the charge is in a band at a charge of 0, so that state is left out.", "The defect's own relaxation in HSE06 gained 0.00 eV at +1.", "At a charge of −1 the extra electrons spread widely from each of the search's usual starting structures that settled in PBEsol, whose conduction band lies too low. So four distorted starting structures were relaxed again at a k-point where that band lies 0.39 eV higher. The lowest structure that kept those electrons localised gave no such state back at the usual k-point, with its atoms held. A DX centre isn't ruled out.", "The levels on the other sites are only for information, and are from r²SCAN's energies in the first supercell, counted from HSE06's valence-band top. On C3 it costs 0.01 eV more in mid-gap, and has (+1/0) shallow, about 0.053 eV from the conduction-band bottom by a hydrogen-like model. On C2 it costs 0.09 eV more in mid-gap, and has (+1/0) shallow, about 0.053 eV from the conduction-band bottom by a hydrogen-like model.", "These further numbers aren't settled. A state at a charge of 0 isn't counted, since some of the charge is in a band. If it is counted, then by HSE06's own states, at +1 and 0, (+1/0) lies 0.30 eV inside the conduction band. The energy of so spread an electron depends on the cell. At its one k-point, the perfect crystal's lowest empty level lies 0.59 eV above the conduction-band bottom, and the electron gains up to 0.09 eV by exchange with itself.", "A shallow level's depth isn't the hybrid's own, since the model takes its mass and permittivity from the study in r²SCAN. HSE06 often makes so wide a gap too narrow, by a few tenths of an eV or, in the widest, by over 2 eV, so levels may lie further from one edge or both than is given, and one just inside the true gap may be missed.", "The remaining notes are on the crystal's structure and ground state.", "One structure of this formula that might lie lower, SiC (a second form in space group R3m, with 98 atoms in its primitive cell), went uncalculated, so the energy above the hull may be too low."]}, "run_times": {"this_property": ["Our DFT code, r²SCAN single point (16 atoms, 128 k-points): 8 s on 4 vCPUs (AMD EPYC).", "Our DFT code, HSE06 single point (16 atoms, 128 k-points): 29 s on 16 vCPUs (AMD EPYC).", "Our DFT code, r²SCAN single point with band energies (16 atoms, 200 k-points, bands at 4 k-points): 8 s on 4 vCPUs (AMD EPYC).", "Our DFT code, r²SCAN DFPT Γ-point phonons, permittivity and Born charges with their ground state (16 atoms, 128 k-points, further k-points of its own for the field's response): 30 s on 16 vCPUs (AMD EPYC).", "pydefect, finite-size charge corrections, 30 runs: 2 to 4 s each on 4 vCPUs (AMD EPYC), summing to 96 s.", "Its runs, timed or not, include those on the perfect crystal, and the semilocal search for the defect's structures."]}}